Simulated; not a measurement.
{"formula": "Sr6Bi2ON", "space_group": "Fm-3m", "property": "electric field gradients and quadrupole couplings", "method": {"name": "r²SCAN+rVV10", "program": "dft", "known_error": "In our tests on 74 crystals, 83 quadrupole couplings of various elements lay typically 10% from the measured ones, and within 25% four times in five, though small ones can be far off."}, "notes": ["The gradients are for atoms at rest. Vzz is the tensor's principal value of largest size. A coupling is the size of eQVzz/h, for the isotope's tabulated quadrupole moment Q (Stone, IAEA, INDC(NDS)-0833, 2021).", "Spin–orbit coupling is left out, which can move the gradients at and beside Bi. In our tests it moved some heavy elements' by next to nothing, and Bi's in Bi₂Se₃ by over half."], "values": {"sites": {"Sr": {"Vzz_1e21_V_per_m2": -13.8, "asymmetry": 0.0, "Vzz_axis": "along ⟨100⟩ (along its bonds to N and O)", "isotope": "87Sr", "quadrupole_coupling_size_MHz": 102, "highest_NQR_line_MHz": 16.9}, "Bi": {"Vzz_1e21_V_per_m2": 0.0}, "O": {"Vzz_1e21_V_per_m2": 0.0}, "N": {"Vzz_1e21_V_per_m2": 0.0}}}, "structure": {"cell": {"a": 10.333}, "sites": [["Sr", "24e", 0.2519, 0, 0], ["Bi", "8c", 0.25, 0.25, 0.25], ["O", "4a", 0, 0, 0], ["N", "4b", 0.5, 0.5, 0.5]], "relaxed_in": "r²SCAN+rVV10", "starting_structure": "a calculated one from the Alexandria database"}, "ground_state": {"method": "r²SCAN+rVV10", "program": "dft", "energy_above_hull_meV_per_atom": 34, "magnetic_order": "none"}, "notes_on_the_results": {"notes": ["Among the atoms of Sr, Vzz lies along 3 different directions.", "The remaining notes are on the crystal's structure and ground state.", "The crystal's relaxation began in space group I4/mmm with 10 atoms in the primitive cell, and ended within 0.03 Å of the higher symmetry of space group Fm-3m."]}, "run_times": {"this_property": ["r²SCAN+rVV10 single point with electric field gradients, 2 runs (10 atoms): 12 s (9×9×9 k-mesh) and 15 s (11×11×11 k-mesh) on 16 vCPUs (AMD EPYC)."]}}